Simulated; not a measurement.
{"formula": "MgHgO2", "space_group": "C2/c", "property": "point defect", "of": {"defect": "Hg vacancy"}, "method": {"name": "HSE06 supercell at one k-point, with the atoms held where r²SCAN left them after a search in PBEsol, and corrected for its size", "program": "VASP 6.6.1, with our DFT code for the band gap and the permittivities, and pydefect 0.10.1 for the correction", "known_error": "This sort of defect wasn't checked systematically, but donors' levels deeper than 0.1 eV were 0.3 eV from measured ones on average, and anion vacancies' 0.5 eV; it binds localised holes less deeply than our study in r²SCAN, by up to 2 eV in the widest gaps."}, "notes": ["Charges from +2 to −2 were calculated, in a supercell of 64 atoms whose images lie 10.0 Å apart. There, at one mean-value k-point, away from Γ, VASP relaxed 21 defect structures with PBEsol, and then, with r²SCAN, the best at each charge that the defect held. A relaxation stops, often at its first step in the second functional, once it is predicted to gain under 4 meV more in the first or 8 meV in the second, and that gain is counted. One that runs out of steps may have up to 50 meV left. The size correction (after Kumagai and Oba) uses a static permittivity of 8.8 to 11.8 by axis.", "VASP then ran HSE06 on six of the defect's structures and on the perfect cell, with the atoms held. Those are the states that were stable in r²SCAN or might become so, and the hybrid hasn't tested any other charge. The valence-band top is the perfect cell's highest level, moved by r²SCAN's step from its k-point to the true top, and the gap of 3.3 eV is HSE06's by our DFT code. These values leave out spin–orbit coupling, which hardly changes the ground state's gap.", "At a charge of 0 or above, the vacancy's holes can bond the anions around it in many ways. So further starting structures brought those anions together, or moved one towards the empty site. The most promising new structures, if any, were also relaxed in r²SCAN, and count where it finds them clearly lower. A still lower one isn't ruled out.", "Only the nearest neighbours are listed, so longer bonds may be left out.", "The remaining notes are on the crystal's structure and ground state.", "The gap in r²SCAN is typically 20 to 30% too narrow, by our tests."], "caution": "Some of these results are doubtful; see the notes after them.", "structure": {"cell": {"a": 12.471, "b": 3.141, "c": 5.713, "beta": 111.36}, "sites": [["Mg", "4c", 0.25, 0.25, 0], ["Hg", "4a", 0, 0, 0], ["O", "8f", 0.1598, 0.2361, 0.5985]], "relaxed_in": "r²SCAN", "starting_structure": "a calculated one from the Alexandria database"}, "values": {"host_band_gap_eV": 3.31, "stable_charges": null, "transition_levels": [{"charges": "+1/-1", "above_valence_band_eV": null, "below_conduction_band_eV": null}, {"charges": "-1/-2", "above_valence_band_eV": 1.53, "below_conduction_band_eV": 1.77}]}, "ground_state": {"method": "r²SCAN", "program": "our DFT code", "energy_above_hull_meV_per_atom": 48, "magnetic_order": "none"}, "notes_on_the_results": {"notes": ["The perfect crystal gains by a distortion that a defect or a carrier set off in another calculation, so it is probably unstable at 0 K, and these numbers are for the undistorted form.", "The study in r²SCAN has these doubts. The closed shell at a charge of 0 came out unstable beside a stable open one, from whose structure it wasn't started. So a lower form or spin of it may have been missed, and its energy and levels aren't settled. That charge may be the lowest in mid-gap, so the energy there isn't settled. Whether the perfect crystal traps a hole as deeply isn't known. The hybrid ran only on its structures, so a level beside a charge of 0 isn't settled here either.", "As the Fermi level rises through the gap, the defect's charge seems to go from +1 to −1, then −2. (+1/−1) isn't settled, and came out 1.34 eV above the valence-band top and 1.96 eV below the conduction-band bottom. It takes more than one electron at once (negative U), and there the charge 0 lies 0.20 eV higher. (−1/−2) lies 1.53 eV above the valence-band top and 1.77 eV below the conduction-band bottom.", "Counting from the valence-band top, the study from r²SCAN's energies, in the same gap, has (+1/−1) unsettled at 1.14 eV; (−1/−2) at 1.60 eV. That study's energy at a charge of −1 isn't plain r²SCAN's, whose self-interaction tends to spread a carrier. The trapped hole's energy is taken from its orbital, as calculated in the same structure without that carrier. Not all of that study's levels are settled.", "At a charge of −2, one Hg atom nearby moves 1.4 Å, to lie between two empty sites, and then has 2 O at 2.04 Å, while one other Hg atom moves 1.4 Å towards the site. At a charge of −1, with one unpaired electron and 94% of the atoms' spin on two O, one Hg atom nearby moves 1.5 Å, to lie between two empty sites, and then has 2 O at 2.02 Å, while one other Hg atom moves 1.5 Å towards the site. At a charge of +1, with one unpaired electron and 94% of the atoms' spin on two O, one O atom nearby moves 2.7 Å, into the empty site, and then has 1 O at 1.35 Å.", "At a charge of +2, HSE06 leaves a force of 2.1 eV/Å, net of any in the perfect cell, on an atom of a localised state that misses being stable by 0.15 eV, so that state might gain up to some tenths of an eV by relaxing. With self-interaction taken out, the study in r²SCAN traps a hole 1.60 eV from the valence-band top, at a charge of −1. Methods can differ by half an eV or more on such a carrier, even on one structure.", "HSE06 often makes so wide a gap too narrow, by a few tenths of an eV or, in the widest, by over 2 eV, so levels may lie further from one edge or both than is given, and one just inside the true gap may be missed.", "The remaining notes are on the crystal's structure and ground state.", "The crystal lies 48 meV per atom above another structure of this formula, one built by analogy with a form of CaHgO₂, in space group R-3m."]}, "run_times": {"this_property": ["Our DFT code, r²SCAN single point (8 atoms, 80 k-points): 8 s on 4 vCPUs (AMD EPYC).", "Our DFT code, HSE06 single point with band energies (8 atoms, 80 k-points, bands at 2 k-points): 36 s on 16 vCPUs (AMD EPYC).", "Our DFT code, r²SCAN single point with band energies (8 atoms, 225 k-points, bands at 4 k-points): 12 s on 4 vCPUs (AMD EPYC).", "Our DFT code, r²SCAN DFPT Γ-point phonons, permittivity and Born charges with their ground state (8 atoms, 160 k-points, further k-points of its own for the field's response): 24 s on 16 vCPUs (AMD EPYC).", "pydefect, finite-size charge corrections, 32 runs: 2 to 3 s each on 4 vCPUs, summing to 75 s.", "Its runs, timed or not, include those on the perfect crystal, and the semilocal search for the defect's structures."]}}